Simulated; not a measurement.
{"formula": "LaYZn2As2O2", "space_group": "P4mm", "property": "lattice thermal conductivity", "of": {"temperature_K": 300}, "method": {"name": "the phonons' Boltzmann equation with three-phonon, four-phonon and isotope scattering, and wave-like tunnelling between branches, on forces from r²SCAN", "program": "The DFT code, phono3py 4.13 and FourPhonon 1.3, with our own scripts for the force constants", "known_error": "In our test of r²SCAN near 300 K on 44 crystals that are bonded in three dimensions, it lay typically 13% above single crystals' measured values and 50% above polycrystals', and one in ten was off by a factor of 2."}, "notes": ["La and Y are ordered here on sites with like surroundings, over which a real sample may mix them at random. The conductivity is the ordered model's. Scattering by disorder is left out, so the disordered alloy's may be several times lower, above all where it mixes unlike masses.", "The conductivity is a mean over directions, for the perfect lattice as it is at 0 K, whether or not that survives to this temperature.", "The force constants were fitted to the forces in 140 randomly displaced supercells, with Born charges found by perturbation theory with r²SCAN.", "The strongest bonds set the cubic forces' share, which says little of a loosely held atom.", "The carriers' medians are weighted by the heat that each mode carries, and that of the free path needn't be the product of the other two. These medians follow whichever modes still carry the heat, so more scattering can raise them.", "The carriers' speed along a direction is only its part that way, and the figures that name no direction are of the mean.", "Branches are counted from the lowest at each wavevector.", "The phonons' mesh has 1,183 wavevectors, and a listed mode's share of the heat is that of all its equivalent wavevectors together. The modes nearest Γ also stand for the longer waves that the mesh misses, so their shares, and those of the lowest frequencies, depend on the mesh.", "Tunnelling between branches is in the conductivity, and is left out of the shares of the heat and of the medians.", "An element's sites are numbered in the order in which the structure lists them.", "Wavevectors q are in the reciprocal axes of the conventional cell.", "The remaining notes are on the crystal's structure and ground state.", "The gap in r²SCAN is typically 20 to 30% too narrow, by our tests."], "values": {"conductivity_W_per_m_K": 4.8, "conductivity_by_axis_W_per_m_K": {"a": 6.2, "b": 6.2, "c": 2.2}, "isotopically_pure_conductivity_W_per_m_K": 4.9, "conductivity_in_100_nm_grains_W_per_m_K": 3.5, "conductivity_by_axis_within_one_100_nm_grain_W_per_m_K": {"a": 4.7, "b": 4.7, "c": 1.2}, "frequency_below_which_heat_is_carried_in_100_nm_grains_cm-1": {"50%": 76, "90%": 379}, "percent_of_heat_by_the_lowest_three_branches_in_100_nm_grains": 48, "lattice_thermal_diffusivity_mm2_per_s": 2.3, "isochoric_heat_capacity_MJ_per_m3_K": 2.06, "heat_carriers": {"median_free_path_nm": 17, "median_speed_km_per_s": 2.3, "median_lifetime_ps": 7.9, "percent_of_heat_capacity_that_carries_half_the_heat": 2.5}, "heat_carriers_along_the_best_direction": {"median_speed_km_per_s": 1.8, "median_lifetime_ps": 6.7, "percent_of_heat_capacity_that_carries_half_the_heat": 2.4}, "heat_carriers_along_the_worst_direction": {"median_speed_km_per_s": 2.0, "median_lifetime_ps": 31, "percent_of_heat_capacity_that_carries_half_the_heat": 0.09}, "frequency_below_which_heat_is_carried_cm-1": {"50%": 61, "90%": 362}, "percent_of_heat_by_frequency_cm-1": {"0 to 50": 43, "50 to 100": 31, "100 to 150": 7, "150 to 200": 3, "200 to 250": 1, "250 to 300": 0, "300 to 350": 4, "350 to 400": 6, "400 to 450": 3, "over 450": 3}, "percent_of_heat_by_branch": {"1": 15, "2": 23, "3": 23, "4": 6, "5": 6, "6": 4, "7 to 24": 24}, "modes_that_carry_the_most_heat": [{"branch": 3, "at": "q = (1/13, 0, 0)", "equivalent_wavevectors": 4, "frequency_cm-1": 34, "speed_km_per_s": 5.1, "lifetime_ps": 51, "percent_of_heat": 5.6}, {"branch": 2, "at": "q = (1/13, 0, 1/7)", "equivalent_wavevectors": 8, "frequency_cm-1": 21, "speed_km_per_s": 2.8, "lifetime_ps": 72, "percent_of_heat": 3.6}, {"branch": 3, "at": "q = (0, 0, 1/7)", "equivalent_wavevectors": 2, "frequency_cm-1": 23, "speed_km_per_s": 4.2, "lifetime_ps": 110, "percent_of_heat": 3.0}, {"branch": 3, "at": "q = (1/13, 0, 1/7)", "equivalent_wavevectors": 8, "frequency_cm-1": 37, "speed_km_per_s": 4.5, "lifetime_ps": 16, "percent_of_heat": 2.2}, {"branch": 2, "at": "q = (1/13, 1/13, 0)", "equivalent_wavevectors": 4, "frequency_cm-1": 30, "speed_km_per_s": 3.1, "lifetime_ps": 63, "percent_of_heat": 2.1}, {"branch": 2, "at": "q = (1/13, 0, 0)", "equivalent_wavevectors": 4, "frequency_cm-1": 16, "speed_km_per_s": 2.4, "lifetime_ps": 89, "percent_of_heat": 2.1}, {"branch": 2, "at": "q = (1/13, 1/13, 1/7)", "equivalent_wavevectors": 8, "frequency_cm-1": 30, "speed_km_per_s": 3.0, "lifetime_ps": 30, "percent_of_heat": 1.6}, {"branch": 1, "at": "q = (1/13, 0, 1/7)", "equivalent_wavevectors": 8, "frequency_cm-1": 18, "speed_km_per_s": 2.3, "lifetime_ps": 36, "percent_of_heat": 1.4}], "heat_capacity_weighted_anharmonic_linewidth_percent_of_frequency": 2.2, "cubic_forces_at_classical_thermal_displacements_percent_of_harmonic": 18, "four_phonon_percent_of_heat_carrying_phonons_scattering": 8, "tunnelling_percent_of_conductivity": 4}, "structure": {"cell": {"a": 4.014, "c": 9.005}, "sites": [["La", "1a", 0, 0, 0], ["Y", "1b", 0.5, 0.5, 0.2555], ["Zn", "2c", 0.5, 0, 0.6294], ["As", "1a", 0, 0, 0.456], ["As", "1b", 0.5, 0.5, 0.8042], ["O", "2c", 0.5, 0, 0.1415]], "relaxed_in": "r²SCAN", "starting_structure": "a calculated one from the Open Quantum Materials Database"}, "ground_state": {"method": "r²SCAN", "program": "dft", "energy_above_hull_meV_per_atom": 10, "magnetic_order": "none"}, "notes_on_the_results": {"notes": ["The conductivity would be 9% higher without four-phonon scattering, and 5% lower in the relaxation-time approximation.", "Our own correction for the longest sound waves, which phono3py's mesh samples poorly, gives 10% of the conductivity.", "The grains' walls are taken to scatter every phonon. The conductivity in grains includes 0.17 W/(m K) of tunnelling, which was calculated again with the walls' scattering added to the modes' widths. The values by axis within one grain include tunnelling.", "Tunnelling isn't calculated again for the mean values without four-phonon scattering and with one isotope of each element, but is held at 0.17 W/(m K).", "By the fitted force constants, the lowest optical mode at Γ is 55 cm⁻¹, moving the atoms mostly perpendicular to c, with 32% of its kinetic energy on Zn, 24% on La, 22% on Y and 18% on As (14% on As1); and the lowest mode of the waves that double the cell, at Z, is 20 cm⁻¹, moving the atoms mostly perpendicular to c, with 34% of its kinetic energy on La, 26% on Y, 17% on Zn and 17% on As (13% on As2). Under 40 cm⁻¹ the fit can be off by tens of cm⁻¹, and can hide a weak instability. A mode can be low because its atoms are heavy, so these shares needn't show which atom is held most loosely.", "A separate calculation of its harmonic spectrum, by frozen waves, found no imaginary mode at its own wavevectors."]}, "run_times": {"this_property": ["Drawing of randomly displaced supercells: 1 s on 4 vCPUs (AMD EPYC).", "r²SCAN single point, 130 runs: from 16 s (24 atoms, 12 k-points) to 34 s (40 atoms, 2×2×2 k-mesh) on 4 vCPUs (AMD EPYC), summing to 54 min.", "r²SCAN single point, 14 runs: from 10 s (40 atoms, 12 k-points) to 23 s (40 atoms, 3×3×3 k-mesh) on 16 vCPUs (AMD EPYC), summing to 3.3 min.", "r²SCAN DFPT permittivity and Born charges with their ground state (8 atoms, 144 k-points, 486-point k-mesh for the density and further k-points of its own for the field's response): 63 s on 16 vCPUs (AMD EPYC).", "phono3py and FourPhonon, phonon Boltzmann transport with three-phonon scattering and randomly sampled four-phonon processes, after a fit of force constants to given forces (8 atoms, 1,183 three-phonon q-points): 2.7 min on 16 vCPUs (AMD EPYC).", "Together these used 5.5 vCPU-hours."]}}